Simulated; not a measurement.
{"formula": "K2CeNpN4", "space_group": "P2/m", "property": "band gap", "method": {"name": "HSE06, without phonons or spin–orbit coupling", "program": "dft", "known_error": "We have no test on such magnets, and in our tests on four magnetic dioxides of actinides HSE06 missed the measured gap by 0.3 eV on average."}, "notes": ["Whether the gap is direct is judged in the zone of the magnetic cell, which is twice as large as the crystal's primitive cell and folds its bands.", "Spin–orbit coupling, which is left out, splits a partly filled f shell, and may change this gap markedly.", "The remaining notes are on the crystal's structure and ground state.", "A partly filled 5f shell has several states in r²SCAN, and a calculation can end in one that is up to 0.1 eV per atom above the lowest, with another gap and another ranking of the magnetic orders.", "The ground state's moments on neptunium are the spins alone, without the orbital moments that spin–orbit coupling brings. The real moments on neptunium, and their order, may be quite different, or they may vanish.", "r²SCAN puts the filled 5f levels of neptunium too high and the empty ones too low, so the real gap may be much wider than r²SCAN's.", "r²SCAN can choose the wrong magnetic order, or give one to a crystal that really has none."], "structure": {"cell": {"a": 6.075, "b": 3.593, "c": 6.635, "beta": 107.26}, "sites": [["K", "1a", 0, 0, 0], ["K", "1e", 0.5, 0.5, 0], ["Ce", "1f", 0, 0.5, 0.5], ["Np", "1g", 0.5, 0, 0.5], ["N", "2m", 0.2562, 0, 0.6605], ["N", "2n", 0.2907, 0.5, 0.3359]], "relaxed_in": "r²SCAN", "starting_structure": "a calculated one from the Alexandria database"}, "values": {"band_gap_eV": 2.23, "gap_type": "direct", "least_direct_gap_eV": 2.23, "band_gap_with_spin_orbit_eV": null}, "ground_state": {"method": "r²SCAN", "program": "dft", "energy_above_hull_meV_per_atom": 0, "band_gap_eV": 1.14, "band_gap_with_spin_orbit_eV": 0.81, "magnetic_order": "antiferromagnetic"}, "notes_on_the_results": {"notes": ["HSE06 with spin–orbit coupling isn't set up here for magnets. The change that the coupling makes in r²SCAN would leave a gap of 1.90 eV, but what it does to this partly filled shell there needn't hold in HSE06."]}, "run_times": {"this_property": ["HSE06 single point with band energies, 2 runs (16 atoms, 30 k-points, bands at 4 k-points, spin-polarised): 3.7 to 6.1 min each on 16 vCPUs.", "PBEsol+U single point, 2 runs (16 atoms, 8 k-points, spin-polarised): 9 to 15 s each on 4 vCPUs (AMD EPYC).", "PBEsol+U search for the lowest filling of the orbitals (16 atoms, 8 k-points, spin-polarised, light settings): 18 s on 4 vCPUs (AMD EPYC).", "Together these used 2.7 vCPU-hours."]}}